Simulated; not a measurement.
{"formula": "Rb2PdCl6", "space_group": "Fm-3m", "property": "spin–orbit splittings at the band edges", "method": {"name": "r²SCAN with spin–orbit coupling", "program": "dft", "known_error": "In our tests on 11 semiconductors with no atom heavier than tellurium, r²SCAN's split-off energies were typically 5% under the measured ones (in Carrier and Wei, arXiv:cond-mat/0403409), while its gaps are usually too narrow, and its spin splittings have had only one test against measurement (Sakano et al., arXiv:1205.3005)."}, "notes": ["The bands, and so the gap, were made self-consistent with spin–orbit coupling, with no atom moved.", "The crystal has an inversion, which with time reversal keeps every level twofold, so no band's spins are split.", "The remaining notes are on the crystal's structure and ground state.", "In our tests on compounds of Rh, Ir, Pd, Pt or Au with oxygen or a halogen, the gap in r²SCAN+rVV10 was typically 30 to 50% narrower than HSE06's, which may itself be too wide."], "values": {"r²SCAN_gap_without_the_coupling_eV": 1.34, "r²SCAN_gap_with_the_coupling_eV": 1.32, "valence_top_at": "Γ", "conduction_bottom_at": "X", "valence_split_off_energy_eV": 0.068, "valence_spin_splitting_meV": 0, "valence_spin_splitting_coefficient_α_eV_Å": 0, "conduction_spin_splitting_meV": 0, "conduction_spin_splitting_coefficient_α_eV_Å": 0}, "structure": {"cell": {"a": 9.789}, "sites": [["Rb", "8c", 0.25, 0.25, 0.25], ["Pd", "4a", 0, 0, 0], ["Cl", "24e", 0.238, 0, 0]], "relaxed_in": "r²SCAN+rVV10", "starting_structure": "a calculated one from the Materials Project"}, "ground_state": {"method": "r²SCAN+rVV10", "program": "dft", "energy_above_hull_meV_per_atom": 0, "magnetic_order": "none"}, "notes_on_the_results": {"notes": ["Without the coupling, the valence edge at Γ is a threefold level. With it, the edge there is fourfold, counting spins, and a twofold level lies 68 meV lower, which is the split-off energy.", "Without the coupling, the conduction edge isn't a threefold level that lies clear of the other bands, so it gets no split-off energy."]}, "run_times": {"this_property": ["r²SCAN single point, 2 runs (9 atoms): 6 s (4×4×4 k-mesh) and 7 s (6×6×6 k-mesh) on 4 vCPUs (AMD EPYC).", "r²SCAN single point with band energies, 2 runs (9 atoms, 4×4×4 k-mesh): 6 s (bands at 5 k-points) and 7 s (bands at 20 k-points) on 4 vCPUs (AMD EPYC).", "r²SCAN+SOC single point with band energies (9 atoms, 4×4×4 k-mesh, with a search for the band edges over many further k-points): 7 s on 16 vCPUs (AMD EPYC).", "Together these used 3.6 vCPU-minutes."]}}